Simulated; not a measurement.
{"film": "amorphous In–Ga–Zn oxide (In:Ga:Zn = 2:1:3)", "defect": "one H in an oxygen vacancy", "method": "Plane-wave PAW DFT in VASP 6.6.1, with the potentials In_d, Ga_d_GW, Zn, O and H, at 450 eV, in a periodic amorphous cell of about 72 metal atoms, made self-consistent at the one k-point (¼, ¼, ¼). Each run begins with a rough one in PBEsol, which in a charged cell gives a BRMIX warning, as it starts from neutral atoms. Every run is a single point at a structure that r²SCAN relaxed in our DFT code, in a cell that a learned potential had quenched. A defect's structure is a minimum from a search about one site. It needn't be the lowest there, nor its charge the stable one. The cell has one defect for about 100 O, and a uniform background cancels any charge. Its O are matched to the perfect film's by the least movement, which also names any vacant site, and a distance from the defect is from the nearest of that site and its H. r²SCAN and LAK are meta-GGAs, and HSE06 is a screened hybrid. A quadrupole coupling, as NMR sees it, is C_Q = eQV_zz/h, where V_zz is the largest principal value in size of the electric field gradient at the nucleus, with the atoms at rest and no spin. η is that tensor's asymmetry, from 0 to 1, and near 1 the sign of C_Q means little. Q is 2.85783 for ²H, −25.58 for ¹⁷O, 772 for ¹¹⁵In, 107 for ⁷¹Ga and 122 for ⁶⁷Zn, in mb (Pyykkö, Mol. Phys. 116, 1328, 2018), the last good to 8%. The cores are frozen, so their polarisation is left out. The atoms described are any H, any hydroxyl's O, the nearest metal to any H on metal and, where electrons are trapped, the nearby metal or pair of metals whose spheres gain most s electrons in r²SCAN. Beside an H, those must also match the metals that hold the electrons in our DFT code. If that leaves no O or no metal, the most changed one is added, which is that within 4 Å whose 1s level the defect moves most, up or down. In, Ga and Zn count as bonded to O within 2.65, 2.35 and 2.5 Å, and to H within 2.45, 2.2 and 2.25, and H to O within 1.3.", "film's_making": "The film is modelled by 7 cubic, periodic and stoichiometric cells of 162 atoms, with no surface and no hydrogen of their own. A learned potential cooled each from a melt, at 10 K/ps from 1,900 to 700 K, at no pressure. 3 more of this film's cells were dropped for beginning to crystallise. r²SCAN relaxed the cells to zero pressure, though a cube keeps a shear stress of about 1 GPa, and aged them: it put a vacancy (neutral, and +2) or a proton at each O, or a hydride beside each metal atom, relaxed, undid that and relaxed again, and kept any form that was over 0.04 eV lower with no O–O or metal–metal bond. A wider search can still find lower ones. A sputtered or ALD film isn't made so, and its structure may differ.", "known_errors": "Against PySCF's r²SCAN with all electrons in 11 small molecules, the gradients at In, Ga and Zn were on average 10 to 12% too small with the usual potentials, and 2 to 4% with semicore ones, which free the next s and p shells. With either they were about 4% too small at O, and 3% too large at H. In four cells of amorphous InGaZnO₄, semicore potentials raised In's by 10%, Ga's by 9% and Zn's by 4%. No value here is corrected for that. In five defects' cells with the usual potentials, a cutoff of 600 eV or four k-points moved an element's in r²SCAN by under 1% on average. No larger cell was tried, and no second code has repeated a film.", "lab_check": "Against seven measured couplings of Zn, Ga and O in crystalline oxides and hydroxides, r²SCAN's median miss was 20%, which misses our bar of 15%, LAK's 20% and HSE06's 18%. r²SCAN's were 20 to 26% too small at three Ga, 43% at the one Zn, and up to 17% too large at three O. With semicore potentials, which we tried afterwards, its median miss was 18%. We found none at In or H, or in a film.", "series": "Quadrupole couplings: single H atoms in oxygen vacancies in amorphous In–Ga–Zn oxide (In:Ga:Zn = 2:1:3)", "cell": {"name": "cell 7, site 161, from a later search", "atoms_with_no_defect": "In24 Ga12 Zn36 O90", "side_Å": 12.76, "film's_density_g/cm³": 6.06}, "charge": "−1", "hydrogen_is": "H on metal", "metals_about_the_vacant_site_in_the_perfect_film": "In2Zn2", "atoms_within_4_Å_of_the_defect_or_described_below,_by_their_numbers_in_this_cell,_xyz_in_Å": "the vacant site: 0.65 1.55 -0.64; H 161: 0.00 0.00 0.00; In 9: 0.42 2.87 -0.40; Zn 56: 1.28 -0.13 0.96; Zn 60: -0.38 -1.78 -0.37; In 11: 1.35 1.87 -2.76; O 75: -2.06 -0.56 -1.22; O 100: 1.67 -1.87 0.01; O 120: -2.06 1.15 1.10; O 93: 0.02 3.19 1.58; O 104: -1.32 -2.12 1.36; O 150: -1.58 3.24 -1.21; Ga 29: -2.23 -0.52 1.79; Zn 63: -2.47 1.35 -0.84; O 121: 2.15 -0.08 -2.67; Zn 61: 3.28 2.79 0.32; O 117: 3.04 0.93 1.18; O 140: 0.93 -0.31 2.91; O 94: -0.54 1.09 -3.49; O 96: 0.95 4.12 -2.51; O 138: 3.34 2.91 -1.69; Zn 44: -1.17 -0.66 -2.98; O 133: 2.17 4.50 0.34; Zn 57: 2.91 -1.44 -1.47; O 146: -0.50 -3.41 -1.36; Ga 24: -1.66 2.69 2.08", "about_this_form": ["In r²SCAN this form's highest filled level lies over the conduction edge or within 0.3 eV of it, so in a larger cell the band may take its electrons.", "Its H is bonded as at charge +1, and metals nearby trap the two further electrons. Except in Ga-rich films with no In, such forms nearly always lie over their site's form at +1 in HSE06, even with the Fermi level at the conduction edge."], "nuclei": [{"nucleus": "²H of atom 161", "is": "an H on metal", "neighbours_(and_how_many_O_each_metal_has)": "Zn at 1.61 Å (3 O), Zn at 1.86 Å (4 O); nearest O at 2.46 and 2.51 Å", "C_Q_MHz": {"r²SCAN": 0.048, "LAK": 0.05, "HSE06": 0.049}, "η": {"r²SCAN": 0.64, "LAK": 0.64, "HSE06": 0.67}}, {"nucleus": "¹⁷O of atom 96", "is": "the most changed O within 4 Å", "neighbours_(and_how_many_O_each_metal_has)": "In at 2.05 Å (6 O), In at 2.07 Å (6 O), In at 2.29 Å (5 O), In at 2.50 Å (4 O)", "from_the_defect_Å": 3.19, "in_the_perfect_film": "In at 2.12 Å (6 O), In at 2.13 Å (6 O), In at 2.21 Å (6 O), In at 2.26 Å (6 O)", "moved_from_there_Å": 0.16, "in_the_perfect_film_in_r²SCAN": {"C_Q_MHz": 2.01, "η": 0.44}, "C_Q_MHz": {"r²SCAN": 3.79, "LAK": 3.48, "HSE06": 4.07}, "η": {"r²SCAN": 0.37, "LAK": 0.41, "HSE06": 0.38}}, {"nucleus": "⁶⁷Zn of atom 56", "is": "the nearest metal to an H on metal", "neighbours": "O at 1.99, 2.02 and 2.06 Å; H at 1.61 Å; nearest metal Zn at 2.69 Å", "from_the_defect_Å": 1.61, "in_the_perfect_film": "O at 1.98, 2.03, 2.04 and 2.09 Å; nearest metal Zn at 3.07 Å", "moved_from_there_Å": 0.46, "in_the_perfect_film_in_r²SCAN": {"C_Q_MHz": -17.6, "η": 0.74}, "C_Q_MHz": {"r²SCAN": -20.0, "LAK": -20.5, "HSE06": -21.0}, "η": {"r²SCAN": 0.75, "LAK": 0.74, "HSE06": 0.72}}, {"nucleus": "¹¹⁵In of atom 9", "is": "a metal with a share of the trapped electrons", "neighbours": "O at 2.05, 2.18, 2.50 and 2.50 Å; nearest metal In at 2.72 Å", "from_the_defect_Å": 1.36, "in_the_perfect_film": "O at 2.05, 2.14, 2.21, 2.21, 2.22 and 2.22 Å; nearest metal In at 2.93 Å", "moved_from_there_Å": 0.84, "s_electrons_gained_in_r²SCAN": 0.23, "in_the_perfect_film_in_r²SCAN": {"C_Q_MHz": -158, "η": 0.56}, "C_Q_MHz": {"r²SCAN": -406, "LAK": -418, "HSE06": -432}, "η": {"r²SCAN": 0.88, "LAK": 0.84, "HSE06": 0.84}}, {"nucleus": "¹¹⁵In of atom 11", "is": "a metal with a share of the trapped electrons", "neighbours": "O at 2.09, 2.11, 2.17, 2.29 and 2.49 Å; nearest metal In at 2.72 Å", "from_the_defect_Å": 2.26, "in_the_perfect_film": "O at 2.09, 2.12, 2.17, 2.23, 2.26 and 2.35 Å; nearest metal In at 3.21 Å", "moved_from_there_Å": 0.11, "s_electrons_gained_in_r²SCAN": 0.08, "in_the_perfect_film_in_r²SCAN": {"C_Q_MHz": 170, "η": 0.37}, "C_Q_MHz": {"r²SCAN": 174, "LAK": 177, "HSE06": 182}, "η": {"r²SCAN": 0.87, "LAK": 0.94, "HSE06": 0.89}}], "other_atoms_within_4_Å": {"columns": "the atom (and its neighbours), its distance from the defect in Å, C_Q in MHz in the perfect film in r²SCAN, the same here in r²SCAN, LAK and HSE06, and η here in r²SCAN", "rows": ["Zn 60 (4 O and 1 H, was 4 O) 1.86 13.7 -17.9 -18.5 -18.9 0.87", "O 75 (Zn4) 2.46 2.05 2.85 2.85 2.86 0.23", "O 100 (Zn4) 2.51 -2.52 -1.28 -1.23 1.34 0.97", "O 120 (Ga2Zn) 2.61 5.49 5.85 5.47 6.04 0.64", "O 93 (In2Ga) 2.83 3.95 4.46 4.07 4.69 0.24", "O 104 (InGaZn2) 2.84 -2.02 -2.33 -2.31 -2.37 0.92", "O 150 (In3Zn) 2.85 -1.86 2.56 2.27 2.74 0.79", "Ga 29 (4 O) 2.91 21.0 19.5 19.5 20.2 0.80", "Zn 63 (4 O, was 5 O) 2.94 -16.1 -16.7 -17.1 -17.5 0.72", "O 121 (InGaZn) 3.00 4.83 4.86 4.49 5.09 0.28", "Zn 61 (4 O) 3.06 18.8 12.8 13.1 13.0 0.21", "O 117 (InGaZn2) 3.06 2.72 2.13 2.03 2.20 0.77", "O 140 (In3Zn) 3.07 3.63 4.27 4.00 4.49 0.32", "O 94 (InZn2, was InZn3) 3.12 3.74 4.81 4.49 5.01 0.39", "O 138 (In2GaZn) 3.20 -2.85 -2.80 -2.65 -2.87 0.13", "Zn 44 (4 O) 3.26 24.2 31.4 31.9 31.8 0.18", "O 133 (In4Zn, was In3Zn) 3.46 2.13 2.10 1.94 2.22 0.56", "Zn 57 (4 O) 3.56 -25.5 21.1 21.4 21.5 0.90", "O 146 (In2Zn) 3.71 4.52 4.97 4.51 5.30 0.11", "Ga 24 (4 O) 3.75 -6.4 -8.7 -8.7 -9.0 0.99"]}, "run_times": ["r²SCAN ground state, with core levels and field gradients, in VASP, 2 runs (162 atoms): 465 to 508 s each on 16 vCPUs (Intel Xeon).", "LAK ground state, with core levels and field gradients, in VASP (162 atoms): 636 s on 16 vCPUs (AMD EPYC).", "HSE06 ground state, with core levels and field gradients, in VASP (162 atoms): 2,649 s on 16 vCPUs (AMD EPYC)."]}